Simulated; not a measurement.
{"kind": "the pinning of a ferroelectric domain wall by a point defect", "material": "ZrO₂", "phase": "the polar orthorhombic phase (Pca2₁), with its long axis a, its polar and spacer layers of oxygen stacked along b, and its polar axis c. Its non-polar parent is taken as the cubic fluorite", "condition": "on its own relaxed lattice", "wall": "180° wall on (010), with the tetragonal pattern reversed and the polar layers in register, which is locally Pbca", "domains": "B is A under the operation (a,b,−c) about a cation's site of the cubic fluorite. The tetragonal pattern is the oxygen columns' alternating shift along a.", "route": "As the wall moves, the threefold oxygens pass through the cations' plane, into the next tetrahedron along c. A layer that is half switched shears towards the monoclinic phase, and isn't counted as a form of this wall.", "defect": "W in place of Zr, with a charge of +2", "site": "at (0, 0, 0) of the non-polar parent's cell", "method": "Plane-wave PAW DFT at 0 K, with no applied field and no zero-point energy, in our DFT code, whose builds are named with the runs below. The main method is r²SCAN+rVV10, on whose forces the structures were relaxed. The periodic cell has 168 sites and two walls, and is 35 Å long. Its vectors are held at the clean cell's, midway through a step. The defect repeats every 7.3 Å along the wall, one to 54 Å², and every energy is for that area. A uniform background balances its charge, with no correction. Its images make a charged sheet, whose field can attract a wall that is more polarisable than a domain. One wall was put at 4 places, 5.1 Å apart. At each, the defect began on its own site, wherever the switching had carried that, and its diffusion wasn't searched. Deep in a domain the defect lies 11.4 Å or more from either wall. Each time DFT relaxed it, the learned potential PET-MAD then relaxed 11 shaken copies, and DFT tried the lowest other forms that it found, and those from the wall's other places, if any. PET-MAD also relaxed up to 8 starts each time with one nearby oxygen moved by about 1 Å. DFT tried up to three low forms from those, and any like forms from the other places, short of a hop, which lowered none of the structures. A wall's stated distance leaves out any slide or lean of under a fifth of a step. At its lowest place, the host's moves and any empty site count from a clean cell whose wall lies only about there, which can shift them by 0.1 Å or more. A climbing elastic band joins each place to the next. It began on the clean wall's path, and on another too where PET-MAD found a lower one from other orders of the moving rows. The values in r²SCAN, PBEsol, LDA and HSE06 are single points on the main method's structures, stretched to each one's own lattice, which tend to agree better than separate relaxations would. Our DFT code's energies are on a shifted 2×2×1 k-mesh, at a cutoff of 540 eV (510 in HSE06). Its search for lower electronic states was on for each of those points, which were closed shells, without spin.", "numerical_checks": "For 55 cases in AlN, GaN and ZnO, a cell of 1.5 or 2 times the area, with longer columns, changed 54 bindings by 0.012 eV on average (7% of their mean size, and 0.15 eV at most, though some under 0.04 eV rose by half or more), and one by 0.22 eV, or 46% (GaN's N vacancy with a charge of +3, which took another form in the wider cell). But the barrier through the defect, less the clean wall's, fell in 46 of the 47 that have one, on average by about 100% of its mean size, and in nine enough to change its sign. For three defects in PbTiO₃, at 2.25 times the area, those two changes were 27% and 87%. For six at HfO₂'s Pbca wall, at twice the area, they were 7% and 104%, and for a charged vacancy the second changed sign. At another of HfO₂'s (010) walls three bindings fell by 8 to 38%, most for a charged vacancy that had held the wall partway through a step. So barriers, and such bindings, hold only for the cell that is named. Other walls of fluorites, and the niobates, hadn't been compared so. In 16 cases VASP's bindings on the same structures differed by 4% on average. Three times as many shaken copies changed none of 15 defects in AlN, HfO₂ and PbTiO₃ by over 1 meV, but shakes can miss a lower form altogether. Only fluorites can have had such starts, and the method says if they did. ", "series": ["The 180° wall on (010), with the tetragonal pattern reversed and the polar layers in register, which is locally Pbca, moving so that the threefold oxygens pass through the cations' plane, into the next tetrahedron along c, in ZrO₂, on its own relaxed lattice, with a defect at (0, 0, 0) of the non-polar parent's cell, in a supercell of 168 sites, changing the defect", "The 180° wall on (010), with the tetragonal pattern reversed and the polar layers in register, which is locally Pbca, moving so that the threefold oxygens pass through the cations' plane, into the next tetrahedron along c, with W in place of a cation, with a charge of +2, at (0, 0, 0) of the non-polar parent's cell, in a supercell of 168 sites, changing the crystal"], "lab_check": "No measured wall energy, barrier or binding energy was found for HfO₂ or ZrO₂, so these values are unchecked. Of the first twelve 180° walls calculated in Hf₀.₅Zr₀.₅O₂, the main method's lowest is the one that is locally Pbca, which is the one that has been imaged (PMC8814215). That is a weak test, since earlier calculations agree. A preprint's line scans find more La at two of HfO₂'s walls than in the domains (arXiv:2603.15041), and our mark, set beforehand, was that La paired with a vacancy binds by over 0.05 eV at more than half of the walls. It does so at four of the six that were calculated, one of them by only 0.07 eV, and the other two give no binding, since the vacancy hops. That too is weak, as it tests only a sign, and our rule for telling a hop was settled after those runs.", "frame": "The wall lies in the xy plane, with the domain A above it and B below, and a step moves it upwards, so that B grows. From the non-polar parent, A's cations are shifted against its anions towards +x, and B's towards −x, and at a 90° wall both towards +z as well. A row is a line of atoms along x.", "meanings": "The binding energy is how far the lowest of the wall's places lies below the defect deep in the domain that it prefers. It's about zero or negative for a defect that repels the wall. The highest climb is the largest rise from any place to a later one as the wall passes, where steps beyond those calculated are taken to have the clean barrier.", "binding_energy_eV": {"r²SCAN+rVV10": -0.01, "r²SCAN": -0.011, "PBEsol": -0.01, "LDA": -0.009, "HSE06": -0.012}, "energy_deep_in_B_less_that_deep_in_A_eV": {"r²SCAN+rVV10": -0.001, "r²SCAN": -0.001, "PBEsol": -0.002, "LDA": -0.002, "HSE06": -0.001}, "clean_wall's_barrier_eV": {"r²SCAN+rVV10": 0.656, "r²SCAN": 0.688, "PBEsol": 0.65, "LDA": 0.69, "HSE06": 0.768}, "barrier_of_the_step_through_the_defect_upwards_and_downwards_eV": {"r²SCAN+rVV10": [0.841, 0.818], "r²SCAN": [0.864, 0.814], "PBEsol": [0.852, 0.839], "LDA": [0.909, 0.926], "HSE06": [0.966, 0.895]}, "highest_climb_to_pass_the_defect_upwards_and_downwards_eV": {"r²SCAN+rVV10": [0.919, 0.92], "r²SCAN": [0.976, 0.977], "PBEsol": [0.924, 0.926], "LDA": [0.972, 0.974], "HSE06": [1.078, 1.079]}, "agreement": "Every method puts the defect's binding energy to the wall within 0.02 of zero. The methods agree on the sign of the barrier of the step through the defect, as the mean of its two directions, less the clean wall's, and span 33% of the largest value. The methods agree on the sign of the highest climb to pass the defect, in the harder direction, less the clean wall's barrier, and span 15% of the largest value.", "as_the_wall_passes": {"states": ["defect deep in A", "wall 8.8 Å below the defect", "top of band 1", "wall 3.8 Å below the defect", "top of band 2", "wall 1.2 Å above the defect", "top of band 3", "wall 6.3 Å above the defect", "defect deep in B"], "energies_eV": {"r²SCAN+rVV10": [0.0, 0.009, 0.842, 0.078, 0.919, 0.101, 0.912, 0.022, -0.001], "r²SCAN": [0.0, 0.01, 0.888, 0.084, 0.949, 0.134, 0.976, 0.025, -0.001], "PBEsol": [0.0, 0.008, 0.832, 0.071, 0.924, 0.085, 0.892, 0.017, -0.002], "LDA": [0.0, 0.007, 0.86, 0.063, 0.972, 0.046, 0.897, 0.013, -0.002], "HSE06": [0.0, 0.011, 0.978, 0.086, 1.052, 0.157, 1.078, 0.027, -0.001]}}, "in_r²SCAN+rVV10": {"clean_wall_energy_mJ_per_m2": -23, "single_domain": {"lattice_Å": {"a": 5.271, "b": 5.06, "c": 5.083}, "change_of_polarisation_as_the_wall_passes_by_Berry_phases_µC_per_cm2": 132.8}, "deep_in_A": {"W in place of Zr": {"distances_to_the_nearest_counter_ions_Å": [1.82, 1.94, 1.94, 1.99, 2.03, 2.16, 2.18, 3.29], "Bader_charge": 3.15}, "furthest_move_of_a_host_atom": "O, by 0.25 Å"}, "deep_in_B": {"W in place of Zr": {"distances_to_the_nearest_counter_ions_Å": [1.82, 1.94, 1.94, 1.99, 2.03, 2.17, 2.18, 3.29], "Bader_charge": 3.15}, "furthest_move_of_a_host_atom": "O, by 0.26 Å"}, "at_the_lowest_of_the_wall's_places": {"W in place of Zr": {"distances_to_the_nearest_counter_ions_Å": [1.82, 1.94, 1.94, 1.99, 2.03, 2.16, 2.18, 3.3], "Bader_charge": 3.15}, "furthest_move_of_a_host_atom": "O, by 0.26 Å"}}, "from_the_last_filled_level_to_the_first_empty_one_on_the_k-mesh_deep_in_A_deep_in_B_and_at_the_lowest_place_eV": {"about": "The charged sheet bends the bands across this cell, which can narrow these by 1 eV or more, and in a squat cell its images can widen them. So they're neither the crystal's gap nor a lone defect's level.", "r²SCAN+rVV10": [2.52, 2.49, 2.51], "HSE06": [3.49, 3.46, 3.47], "with_the_walls_and_no_defect": {"r²SCAN+rVV10": 4.53, "HSE06": 5.66}}, "structure_in_r²SCAN+rVV10": {"about": "The atoms within 3.9 Å of the defect at the lowest of the wall's places, in Å from it.", "atoms": ["W 0.000 0.000 0.000", "O 0.628 -0.813 -1.504", "O -1.201 -1.232 0.889", "O 1.208 0.908 1.219", "O -1.669 0.481 -0.978", "O 0.607 1.694 -0.944", "O 1.217 -1.549 0.898", "O -1.212 1.266 1.293", "O -1.830 -2.132 -1.725", "Zr 2.512 2.309 -0.072", "Zr -2.520 2.336 -0.016", "O 3.277 0.543 -1.052", "Zr -2.538 -0.286 2.390", "O 0.757 -0.870 3.323", "Zr 2.563 -0.310 2.395", "Zr 0.021 -2.634 2.383", "Zr 0.003 2.667 2.388", "Zr -2.527 -0.345 -2.742", "O 0.794 -3.527 -1.062", "Zr 0.001 2.621 -2.750", "Zr 2.604 -0.321 -2.765", "Zr -0.012 -2.718 -2.746", "Zr 2.562 -2.936 -0.016"]}, "run_times": ["r²SCAN+rVV10 relaxation of the unit cell in our DFT code, with starts or steps proposed by the learned potential PET-MAD, and its Berry phases (12 atoms): 42 s on 8 vCPUs (AMD EPYC).", "r²SCAN+rVV10 relaxations and elastic bands of a clean wall in our DFT code, with starts or steps proposed by the learned potential PET-MAD and a rough term for long-range fields (84 atoms): 971 s on 16 vCPUs (AMD EPYC).", "r²SCAN+rVV10 single points in our DFT code, with a search for lower electronic states, 3 runs (84 to 168 atoms): 196 to 1,061 s each on 16 vCPUs (AMD EPYC).", "r²SCAN+rVV10 relaxations and elastic bands of the clean wall in the defect's cell, in our DFT code, with starts or steps proposed by the learned potential PET-MAD (168 atoms): 1,750 s on 16 vCPUs (AMD EPYC).", "r²SCAN+rVV10 relaxations of the defect with the wall at one place, in our DFT code, with starts or steps proposed by the learned potential PET-MAD, 6 runs (168 atoms): 194 to 611 s each on 16 vCPUs (AMD EPYC, Intel Xeon).", "r²SCAN+rVV10 relaxations in our DFT code, where the defect's forms at the wall's places differed, from each other's: 6 s on 16 vCPUs (AMD EPYC).", "a search by the learned potential PET-MAD for forms of the defect with one anion moved far, and r²SCAN+rVV10 relaxations in our DFT code of any low ones, 6 runs: 62 to 223 s each on 16 vCPUs (AMD EPYC, Intel Xeon).", "r²SCAN+rVV10 elastic bands of one step of the wall, in our DFT code, with starts or steps proposed by the learned potential PET-MAD, 3 runs (168 atoms): 749 to 1,583 s each on 16 vCPUs (AMD EPYC, Intel Xeon).", "r²SCAN relaxation of the unit cell in our DFT code, with starts or steps proposed by the learned potential PET-MAD, and its Berry phases (12 atoms): 49 s on 8 vCPUs (AMD EPYC).", "r²SCAN single points in our DFT code, with a search for lower electronic states, 2 runs (168 atoms): 416 to 1,036 s each on 16 vCPUs (AMD EPYC).", "PBEsol relaxation of the unit cell in our DFT code, with starts or steps proposed by the learned potential PET-MAD, and its Berry phases (12 atoms): 51 s on 8 vCPUs (AMD EPYC).", "PBEsol single points in our DFT code, with a search for lower electronic states, 2 runs (168 atoms): 184 to 216 s each on 16 vCPUs (AMD EPYC, Intel Xeon).", "LDA relaxation of the unit cell in our DFT code, with starts or steps proposed by the learned potential PET-MAD, and its Berry phases (12 atoms): 42 s on 8 vCPUs (AMD EPYC).", "LDA single points in our DFT code, with a search for lower electronic states, 2 runs (168 atoms): 222 to 355 s each on 16 vCPUs (AMD EPYC, Intel Xeon).", "HSE06 relaxation of the unit cell in our DFT code, with starts or steps proposed by the learned potential PET-MAD (12 atoms): 51 s on 8 vCPUs (AMD EPYC).", "HSE06 single points in our DFT code, with a search for lower electronic states, 2 runs (168 atoms): 2,705 to 6,376 s each on 16 vCPUs (AMD EPYC)."]}